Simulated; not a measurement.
{"formula": "Sc5CoAu4", "space_group": "P4/mmm", "property": "Mössbauer parameters", "of": {"nucleus": "197Au"}, "method": {"name": "r²SCAN", "program": "dft", "known_error": "Those of linear gold(I) were 11 to 38% too small, and those of square-planar gold(III) up to 1.9 mm/s off, most of all where the measured one is near zero. These runs use the DFT code's usual PAW data, as the ground state did."}, "notes": ["The hyperfine field rests on the calculated magnetic order, leaves out its orbital and dipolar parts, which can be as large, and isn't given as a value. It has hardly been tested at this nucleus, and may be several times off.", "Spin–orbit coupling is left out, which can move the gradients at and beside Au. In our tests it moved some heavy elements' by next to nothing, and Bi's in Bi₂Se₃ by over half.", "The gradients are those of the magnetic state, whose order, uneven filling of the orbitals or slight distortion can give a site a gradient or an asymmetry that the structure's symmetry forbids.", "The line was fitted to shifts from −1.47 to +2.45 mm/s, so one outside that range may be further off.", "The remaining notes are on the crystal's structure and ground state.", "r²SCAN puts the magnetic metals Cr, Fe and Co too low in energy beside many of their compounds, so one that has been made can seem unstable, most of all where that element is among its competing phases.", "r²SCAN can give a metal moments that are too large, or that the real one lacks, and can choose the wrong order."], "values": {"sites": {"Au1": {"isomer_shift_mm_per_s": null, "quadrupole_splitting_mm_per_s": -0.04, "Vzz_1e21_V_per_m2": -0.4, "asymmetry": 0, "Vzz_axis": "along c", "contact_hyperfine_field_T": null}, "Au2": {"isomer_shift_mm_per_s": null, "quadrupole_splitting_mm_per_s": -1.04, "Vzz_1e21_V_per_m2": -9.77, "asymmetry": 0, "Vzz_axis": "along c (towards a neighbouring Co)", "contact_hyperfine_field_T": null}}}, "structure": {"cell": {"a": 3.326, "c": 16.881}, "sites": [["Sc", "1a", 0, 0, 0], ["Sc", "2g", 0, 0, 0.2053], ["Sc", "2g", 0, 0, 0.4106], ["Co", "1d", 0.5, 0.5, 0.5], ["Au", "2h", 0.5, 0.5, 0.1027], ["Au", "2h", 0.5, 0.5, 0.3079]], "relaxed_in": "r²SCAN", "starting_structure": "a calculated one from the Alexandria database"}, "ground_state": {"method": "r²SCAN", "program": "dft", "energy_above_hull_meV_per_atom": 11, "magnetic_order": "antiferromagnetic"}, "notes_on_the_results": {"notes": ["The parameters are for atoms at rest. Velocities are for the γ ray of 77.3 keV. The splitting has the sign of eQVzz, for the ground level's tabulated quadrupole moment Q of +547 mb (Stone, IAEA, INDC(NDS)-0833, 2021). A site's number counts its element's sites in the structure's order.", "At Au1 the isomer shift comes out as +5.77 mm/s.", "At Au1 the calculation gives a contact hyperfine field of size 4.8 T.", "At Au2 the isomer shift comes out as +5.81 mm/s.", "At Au2 the calculation gives a contact hyperfine field of size 28.5 T.", "By Löwdin's projections in the DFT code, Au1's d orbitals hold 9.60 electrons, and dxy + dx²−y² − (dxz + dyz)/2 − dz² is 0.00, with z along the axis of Vzz; Au2's d orbitals hold 9.60 electrons, and dxy + dx²−y² − (dxz + dyz)/2 − dz² is +0.01, with z along the axis of Vzz. These counts move charge from anions to cations, so they compare only between sites with like neighbours, and to about 0.03 electron. A positive imbalance makes Vzz more positive, but uneven p orbitals, which aren't counted, often outweigh it.", "The isomer shift is against a source in Pt, from the density at the nucleus by a straight line that is fitted to the measured shifts of 12 sites. It misses those by nearly a fifth of their range, so the shift isn't given as a value."]}, "run_times": {"this_property": ["r²SCAN single point with electric field gradients (20 atoms, 512 k-points, spin-polarised): 4.5 min on 16 vCPUs (Intel Xeon).", "r²SCAN single point with electric field gradients on a coarser k-mesh as a check (20 atoms, 242 k-points, spin-polarised): 12 min on 4 vCPUs (Intel Xeon).", "r²SCAN single point (20 atoms, 242 k-points, spin-polarised): 1.9 min on 16 vCPUs (AMD EPYC).", "Together these used 2.5 vCPU-hours."]}}